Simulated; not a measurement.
{"formula": "Ba4Zn3F14", "space_group": "P-62m", "property": "band gap", "method": {"name": "HSE06, without phonons or spin–orbit coupling, but for the values that name the coupling", "program": "dft"}, "values": {"band_gap_eV": 7.42, "gap_type": "indirect", "valence_top_at": "K", "conduction_bottom_at": "Γ", "least_direct_gap_eV": 7.46, "least_direct_gap_at": "Γ", "band_gap_with_spin_orbit_eV": 7.41}, "structure": {"cell": {"a": 7.09, "c": 7.428}, "sites": [["Ba", "2c", "1/3", "2/3", 0], ["Ba", "2e", 0, 0, 0.2431], ["Zn", "3g", 0.4729, 0, 0.5], ["F", "2d", "1/3", "2/3", 0.5], ["F", "3f", 0.73, 0, 0], ["F", "3g", 0.7503, 0, 0.5], ["F", "6i", 0.3947, 0, 0.2477]], "relaxed_in": "r²SCAN", "starting_structure": "a guess, made by putting other elements into another crystal's structure, and relaxing or resizing it with learned potentials"}, "ground_state": {"method": "r²SCAN", "program": "dft", "energy_above_hull_meV_per_atom": 16, "band_gap_eV": 5.71, "magnetic_order": "none"}, "notes_on_the_results": {"notes": ["The gap with spin–orbit coupling is HSE06's, less the 0.01 eV that the coupling takes from the gap in r²SCAN on this structure."], "on_the_method": {"known_error": "In our tests on 19 halides to which it gave over 6 eV, HSE06 was 2 eV narrower than the measured gap on average."}}, "run_times": {"this_property": ["HSE06 single point with band energies (21 atoms, 3×3×3 k-mesh, bands at 4 k-points): 43 s on 16 vCPUs (AMD EPYC).", "r²SCAN+SOC single point with band energies (21 atoms, 48 k-points, with a search for the band edges over many further k-points): 58 s on 16 vCPUs (AMD EPYC).", "Together these used 27 vCPU-minutes.", "Of these, the runs added for a study of the band edges with spin–orbit coupling (methods run: r²SCAN+SOC) used 15 vCPU-minutes.", "A calculation may also rest on runs that weren't added for it."]}}